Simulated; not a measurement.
{"formula": "Sr2BN2F", "space_group": "Pnma", "property": "vacancy", "of": {"defect": "B vacancy", "charge": 0}, "method": {"name": "r²SCAN supercell, relaxed in a fixed cell", "program": "dft", "known_error": "In 25 pure metals the vacancy's energy was 0.3 eV from the measured one on average and up to 1.1 eV off, and five vacancies other than O's in compounds with a gap were 0.2 to 1.1 eV too low; no alloy or metallic compound was checked, and of magnetic compounds only two oxides, whose O vacancies were 0.3 and 0.9 eV too high."}, "notes": ["It is in a supercell of 72 atoms that repeats every 10.6 Å.", "In the compound the chemical potential of B is at most its element's, and wherever it is lower, the vacancy costs less by as much.", "Only the neutral defect was calculated, though in a crystal with a gap a charged one may cost less.", "The remaining notes are on the crystal's structure and ground state.", "The gap in r²SCAN is typically 20 to 30% too narrow, by our tests."], "values": {"formation_energy_with_its_atom_put_in_its_element_eV": 4.62, "the_same_with_no_atom_moved_eV": 7.87, "element_as": "α-rhombohedral B (space group R-3m)", "change_of_net_moment_muB": 1.0}, "structure": {"cell": {"a": 9.865, "b": 3.908, "c": 10.197}, "sites": [["Sr", "4c", 0.0262, 0.25, 0.1616], ["Sr", "4c", 0.1767, 0.25, 0.5201], ["B", "4c", 0.2289, 0.25, 0.8276], ["N", "4c", 0.1472, 0.25, 0.9337], ["N", "4c", 0.3173, 0.25, 0.7293], ["F", "4c", 0.4538, 0.25, 0.1005]], "relaxed_in": "r²SCAN", "starting_structure": "a measured one from the Crystallography Open Database"}, "ground_state": {"method": "r²SCAN", "program": "dft", "energy_above_hull_meV_per_atom": 0, "magnetic_order": "none"}, "notes_on_the_results": {"notes": ["Relaxing moves the nearest atoms: 2 N by between 0.89 Å inwards and 0.07 Å outwards. That counts only the distance from the site, and the whole move is up to 1.57 Å. The distances that shorten by 0.4 Å or more, to under 3.6 Å, are 1 N–N from 2.68 to 1.33 Å, 2 N–Sr from 4.07 to 2.81 Å and 2 N–Sr from 3.55 to 3.03 Å.", "The crystal's gap in r²SCAN is 3.06 eV, and the vacancy leaves 1.0 electrons in it, about 1.1 eV above the valence band, and 2.0 electrons in it, about 1.7 eV above the valence band, and 1.0 empty states in it, about 2.5 eV above the valence band.", "A learned potential (PET-OMat) gave DFT its first guess. It also pushed the atoms around this vacancy to look for other minima, and the lowest that it reached in that way led DFT to a higher form. A further starting structure for DFT had a new bond between two of the vacancy's anions. That gave no clearly lower form. Also relaxed: the same site from a pushed guess, 0.15 eV higher (its largest move is N's 1.08 Å, its shortest new contact is N–N at 1.36 Å and its highest filled level lies about 1.8 eV above the valence band)."]}, "run_times": {"this_property": ["The learned potential PET-OMat, relaxations of a supercell with a vacancy (71 atoms, 1 defect position): 2.1 min on 16 vCPUs (AMD EPYC).", "r²SCAN relaxation in a fixed cell, 9 runs (6 k-points): from 30 s (72 atoms, 5 steps) to 58 s (71 atoms, spin-polarised, 4 steps) on 16 vCPUs (AMD EPYC), summing to 6.7 min.", "r²SCAN single point, 11 runs (71 atoms, spin-polarised): from 31 s (6 k-points) to 93 s (18 k-points) on 16 vCPUs (AMD EPYC), summing to 8.2 min.", "r²SCAN single point, 2 runs (24 atoms): 13 s (18 k-points) and 29 s (54 k-points) on 4 vCPUs (AMD EPYC).", "Together these used 4.6 vCPU-hours.", "Its runs, timed or not, include those on the perfect crystal, but not any shared ones behind its element's energy."]}}